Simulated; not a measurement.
{"material": "Pm-3m Ni₃Ge(110) on C2/m CuAl(11-2)", "family": "joints between two conductors", "design": {"substrate": "CuAl", "film": "Ni3Ge", "fit": 1}, "method": "One abrupt interface between two stoichiometric slabs in vacuum, at 0 K, with the film strained to the substrate. Indices are on the axes of each space group's standard setting. Each crystal was relaxed beforehand in r²SCAN+rVV10 in VASP. The learned potential PET-MAD ranked its faces and endings, and with D3 chose the arrangement, and but for magnetic metals and some other magnets set the film's thinning and inner displacements and each slab's far face, which DFT holds as they are. r²SCAN+rVV10 in our DFT code (PAW, 480 eV, dipole correction) relaxed up to 6 Å on each side of the interface, and the same atoms of each slab alone, for up to three pairs of endings. The values are those of the pair with the highest work of separation less the cost of its two cuts, which is the potential's less what the bare slabs gain in DFT.", "check_against_measurements": {"summary": "The works were compared with published values for 30 pairs. The 6 pairs of solid elements, whose values rest on estimated surface energies, were 0.27 J/m² off (root mean square), but the 24 of a metal on a carbide, nitride or boride, mostly measured as liquid drops and then raised by 28% (the median by which the solid metals' calculated surface energies exceed their liquids' measured surface tensions), were 1.3 J/m² too high on average, and their differences hardly beat predicting none (1.15 against 1.26 J/m²). The work functions of 41 faces, nearly all of elements, were 0.31 eV off, and 0.11 eV too low on average. Works between other compounds, and the distance, are unchecked. About a fifth of the library was added after this comparison: most of its magnets, ordered alloys and semimetals, every crystal of over 24 atoms, and those with Pr, Nd or a noble gas.", "properties": {"work of separation": {"bar": "missed, with an error in a change of 1.18 J/m², against a bar of 0.45 and 1.44 for predicting no change", "least_change_taken_as_resolved": "1.45 J/m²"}, "contact potential": {"bar": "missed, with an error in a change of 0.41 eV, against a bar of 0.30 and 0.82 for predicting no change", "least_change_taken_as_resolved": "0.45 eV"}}}, "warnings": ["Nothing tests how far the two crystals would react in time, or whether this interface could be grown. Other faces, endings or oxygen contents can give very different values."], "caution": "Some of these results are doubtful; see the notes after them.", "substrate": {"formula": "CuAl", "space_group": "C2/m", "lattice_lengths_A": [11.932, 4.062, 6.834], "face": "(11-2)", "cells_in_the_ending": 1, "outer_planes_before_relaxing": "CuAl, CuAl₂ at 0.6 Å, CuAl at 0.9 Å, CuAl at 1.4 Å", "on_the_relaxed_bare_face": "each element's outermost atom lies at a depth of 0.0 Å for Cu and 0.3 Å for Al", "bare_work_function_eV": 4.41}, "film": {"formula": "Ni3Ge", "space_group": "Pm-3m", "lattice_lengths_A": [3.523, 3.523, 3.523], "face": "(110)", "cells_in_the_ending": 1, "outer_planes_before_relaxing": "Ni₂, NiGe at 1.2 Å, Ni₂ at 2.5 Å", "on_the_relaxed_bare_face": "each element's outermost atom lies at a depth of 0.0 Å for Ni and 1.0 Å for Ge", "note": "The lattice lengths are the unstrained crystal's, and the bare levels the strained film's.", "bare_work_function_eV": 4.3}, "fit": "3 cells of Ni₃Ge(110) on 1 of CuAl(11-2), with [1-11] along [1-10], in 53.8 Å² and 110 atoms; the film is strained by +3.3% and −1.1% in the plane and −0.4% along its normal", "values": {"work_of_separation_J_per_m2": 4.39, "shortest_distance_across_A": 2.29, "contact_potential_eV": -0.11}, "standard_errors": {"work_of_separation_J_per_m2": 0.05, "contact_potential_eV": 0.08, "shortest_distance_across_A": 0.01}, "definitions": {"work_of_separation_J_per_m2": "The energy to part the interface into two relaxed slabs, with the film still strained.", "shortest_distance_across_A": "The shortest distance between an atom of the substrate and one of the film.", "contact_potential_eV": "The film's work function less the substrate's, on the bare faces that join.", "standard_errors": "Rough allowances for tied endings, a field in a slab, charge in r²SCAN's bands or a semimetal's gap on the k-mesh. They aren't statistical, and leave out the method's own error."}, "search": ["the learned potential PET-MAD, with D3's dispersion, relaxed 48 placings of 6 pairs of endings, and has a work of separation of 4.76 J/m² for this one", "CuAl ends, before relaxing and in one cell of its face, in CuAl, CuAl₂ at 0.6 Å, CuAl at 0.9 Å, CuAl at 1.4 Å", "Ni₃Ge ends, before relaxing and in one cell of its face, in Ni₂, NiGe at 1.2 Å, Ni₂ at 2.5 Å"], "other_endings": ["in the same DFT with CuAl ending in Cu, CuAl at 0.6 Å, CuAl₂ at 1.1 Å, CuAl at 1.5 Å, which ranks 0.10 J/m² behind: contact potential −0.10 eV and work of separation 4.29 J/m², with a bare work function of 4.40 eV for CuAl and Ni–Al nearest across (its joined cell's furthest atom, of Al, moved 0.58 Å)", "in the same DFT with CuAl ending in Cu, Cu at 0.6 Å, CuAl at 1.1 Å, CuAl₂ at 1.7 Å, which ranks 0.11 J/m² behind: contact potential +0.04 eV and work of separation 4.43 J/m², with a bare work function of 4.25 eV for CuAl and Ni–Cu nearest across (its joined cell's furthest atom, of Al, moved 0.84 Å)", "another pair of endings ties with the first, in this ranking or in the potential's alone, so its values could have come first"], "bonding": "shortest distance across 2.29 Å (Ni–Al, the film's atom first); contacts within 1.17 times their covalent radii and 0.7 Å of both atoms' shortest: Ni–Al 37.2 per nm² at 2.29–2.78 Å, Ni–Cu 20.4 per nm² at 2.41–2.71 Å, Ge–Al 3.7 per nm² at 2.59–2.82 Å", "structure": {"cell_A": [[6.302, 0.0, 0.0], [0.01, 8.536, 0.0], [0.0, 0.0, 38.4]], "symbols": "Cu Cu Al Al Cu Al Cu Al Al Cu Cu Cu Al Al Cu Al Cu Al Al Cu Cu Cu Al Al Cu Al Cu Al Al Cu Cu Cu Al Al Cu Al Cu Al Al Cu Cu Cu Al Al Cu Al Cu Al Al Cu Ni Ge Ni Ni Ni Ge Ni Ni Ni Ge Ni Ni Ni Ge Ni Ni Ni Ge Ni Ni Ni Ge Ni Ni Ni Ge Ni Ni Ni Ge Ni Ni Ni Ge Ni Ni Ni Ge Ni Ni Ni Ge Ni Ni Ni Ge Ni Ni Ni Ge Ni Ni Ni Ge Ni Ni Ni Ge Ni Ni", "substrate_atoms": 50, "positions_from_the_learned_potential_A": [[6.16, 2.55, 7.42], [1.83, 1.19, 7.81], [1.25, 7.32, 8.11], [1.92, 3.66, 7.96], [3.18, 5.83, 8.25], [3.72, 8.31, 8.17], [3.99, 2.22, 8.52], [5.21, 4.44, 8.52], [6.1, 0.8, 9.07], [5.33, 6.84, 9.1], [1.03, 5.38, 9.59], [3.11, 4.06, 10.17], [2.36, 1.54, 10.26], [3.08, 6.56, 10.58], [4.45, 0.14, 10.73], [4.91, 2.66, 10.83], [5.3, 5.14, 11.04], [0.38, 7.27, 11.13], [1.14, 3.75, 11.54], [0.33, 1.23, 11.61], [2.39, 8.36, 12.15], [4.42, 6.97, 12.67], [3.64, 4.46, 12.7], [4.41, 0.92, 13.09], [5.76, 3.05, 13.21], [6.2, 5.56, 13.38], [0.32, 8.07, 13.54], [1.67, 1.66, 13.66], [2.43, 6.67, 14.01], [1.66, 4.14, 14.13], [3.71, 2.82, 14.65], [5.77, 1.38, 15.08], [4.93, 7.25, 15.15], [5.75, 3.87, 15.69], [0.8, 6.01, 15.69], [1.1, 8.39, 15.88], [1.59, 2.38, 16.16], [3.12, 4.68, 16.13], [3.62, 0.84, 16.09], [2.98, 7.07, 16.66], [5.14, 5.93, 17.23], [1.05, 4.42, 17.51], [5.89, 1.53, 17.53], [0.89, 6.81, 18.41], [2.15, 0.48, 17.99], [1.33, 2.55, 19.05], [3.06, 5.42, 18.62], [4.54, 8.12, 18.65], [5.25, 4.05, 18.74], [3.5, 2.69, 17.74], [0.77, 2.66, 30.95], [2.86, 1.24, 30.98], [4.95, 1.96, 29.87], [2.88, 3.36, 29.87], [2.87, 1.24, 28.57], [0.77, 2.66, 28.58], [2.87, 3.37, 27.36], [4.97, 1.95, 27.37], [0.77, 2.66, 26.13], [2.87, 1.23, 26.13], [4.96, 1.93, 24.87], [2.88, 3.36, 24.92], [2.84, 1.24, 23.62], [0.77, 2.64, 23.69], [2.88, 3.38, 22.49], [4.93, 1.94, 22.35], [0.79, 2.62, 21.27], [2.84, 1.22, 21.09], [5.02, 1.9, 19.75], [3.15, 3.43, 20.1], [2.87, 5.51, 30.95], [4.97, 4.08, 30.98], [0.76, 4.8, 29.87], [4.98, 6.21, 29.87], [4.97, 4.08, 28.57], [2.87, 5.5, 28.58], [4.97, 6.22, 27.36], [0.77, 4.79, 27.37], [2.87, 5.5, 26.13], [4.97, 4.08, 26.13], [0.78, 4.79, 24.91], [4.97, 6.22, 24.9], [4.99, 4.07, 23.69], [2.89, 5.51, 23.68], [5.0, 6.25, 22.44], [0.82, 4.8, 22.45], [2.96, 5.53, 21.25], [5.1, 4.1, 21.33], [0.97, 4.8, 19.97], [5.09, 6.18, 19.89], [4.97, 8.35, 30.95], [0.77, 6.93, 30.98], [2.86, 7.65, 29.87], [0.78, 0.52, 29.87], [0.77, 6.93, 28.57], [4.98, 8.35, 28.58], [0.77, 0.52, 27.36], [2.88, 7.64, 27.37], [4.98, 8.35, 26.13], [0.77, 6.93, 26.13], [2.87, 7.65, 24.9], [0.76, 0.53, 24.88], [0.77, 6.93, 23.69], [4.96, 8.36, 23.65], [0.72, 0.48, 22.36], [2.85, 7.64, 22.44], [4.84, 8.34, 21.14], [0.74, 6.9, 21.24], [2.69, 7.57, 19.96], [0.47, 0.32, 19.73]], "relaxed_positions_A": [[6.16, 2.55, 7.42], [1.83, 1.19, 7.81], [1.25, 7.32, 8.11], [1.92, 3.66, 7.96], [3.18, 5.83, 8.25], [3.72, 8.31, 8.17], [3.99, 2.22, 8.52], [5.21, 4.44, 8.52], [6.1, 0.8, 9.07], [5.33, 6.84, 9.1], [1.03, 5.38, 9.59], [3.11, 4.06, 10.17], [2.36, 1.54, 10.26], [3.08, 6.56, 10.58], [4.45, 0.14, 10.73], [4.91, 2.66, 10.83], [5.3, 5.14, 11.04], [0.38, 7.27, 11.13], [1.14, 3.75, 11.54], [0.33, 1.23, 11.61], [2.39, 8.36, 12.15], [4.42, 6.97, 12.67], [3.64, 4.46, 12.7], [4.41, 0.92, 13.09], [5.76, 3.05, 13.21], [6.2, 5.56, 13.38], [0.32, 8.07, 13.54], [1.67, 1.66, 13.66], [2.44, 6.66, 14.04], [1.67, 4.14, 14.12], [3.71, 2.81, 14.64], [5.76, 1.37, 15.11], [4.93, 7.27, 15.18], [5.75, 3.85, 15.72], [0.79, 5.99, 15.73], [1.11, 8.39, 15.91], [1.6, 2.38, 16.18], [3.1, 4.63, 16.19], [3.62, 0.86, 16.17], [2.98, 7.04, 16.67], [5.12, 5.91, 17.25], [1.02, 4.42, 17.57], [5.89, 1.52, 17.57], [0.86, 6.79, 18.49], [2.12, 0.45, 18.05], [1.3, 2.55, 19.12], [3.03, 5.4, 18.66], [4.52, 8.1, 18.7], [5.22, 4.04, 18.8], [3.44, 2.67, 17.86], [0.75, 2.66, 31.03], [2.85, 1.24, 31.06], [4.94, 1.96, 29.95], [2.86, 3.36, 29.95], [2.85, 1.24, 28.65], [0.75, 2.66, 28.66], [2.85, 3.37, 27.45], [4.95, 1.95, 27.45], [0.75, 2.66, 26.21], [2.85, 1.24, 26.21], [4.94, 1.93, 24.94], [2.86, 3.36, 25.0], [2.82, 1.24, 23.71], [0.75, 2.64, 23.77], [2.85, 3.38, 22.57], [4.9, 1.94, 22.41], [0.76, 2.61, 21.34], [2.82, 1.2, 21.14], [4.99, 1.88, 19.79], [3.12, 3.44, 20.2], [2.85, 5.51, 31.03], [4.95, 4.08, 31.06], [0.74, 4.8, 29.95], [4.97, 6.21, 29.95], [4.95, 4.08, 28.65], [2.86, 5.5, 28.66], [4.96, 6.22, 27.45], [0.76, 4.79, 27.45], [2.86, 5.5, 26.21], [4.95, 4.08, 26.21], [0.76, 4.79, 24.98], [4.96, 6.22, 24.97], [4.97, 4.08, 23.76], [2.88, 5.52, 23.75], [5.0, 6.25, 22.49], [0.8, 4.8, 22.52], [2.95, 5.54, 21.33], [5.09, 4.1, 21.39], [0.95, 4.79, 20.05], [5.05, 6.17, 19.95], [4.96, 8.35, 31.03], [0.75, 6.93, 31.06], [2.84, 7.65, 29.95], [0.76, 0.52, 29.95], [0.76, 6.93, 28.65], [4.96, 8.35, 28.66], [0.75, 0.53, 27.45], [2.86, 7.64, 27.45], [4.96, 8.35, 26.21], [0.76, 6.93, 26.21], [2.86, 7.65, 24.98], [0.74, 0.52, 24.95], [0.77, 6.93, 23.76], [4.94, 8.36, 23.72], [0.69, 0.47, 22.43], [2.83, 7.66, 22.51], [4.83, 8.34, 21.19], [0.72, 6.9, 21.3], [2.68, 7.55, 20.03], [0.48, 0.32, 19.82]], "largest_force_eV_per_A": 0.016}, "notes_on_the_results": {"warnings": ["The joined cell has rearranged, moving an atom of Cu in CuAl by 2.0 Å, and another search could end elsewhere."]}, "run_times": ["structure search with the learned potential PET-MAD and D3 (110 atoms): 361 s on 16 vCPUs (AMD EPYC).", "r²SCAN+rVV10 relaxation of a slab in our DFT code, 7 runs (50 to 110 atoms): 86 to 588 s each on 16 vCPUs (AMD EPYC, Intel Xeon).", "r²SCAN+rVV10 single point of a slab in our DFT code, 7 runs (50 to 110 atoms): 54 to 505 s each on 16 vCPUs (AMD EPYC, Intel Xeon)."]}